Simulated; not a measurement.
{"formula": "TaV5Ga6", "space_group": "P2/m", "property": "orbital make-up of the electronic states", "method": {"name": "r²SCAN, with Löwdin's projections of the states", "program": "our DFT code", "known_error": "In our tests on 61 crystals, our DFT code and VASP agreed within 0.05 eV on a centre and 1 point on a share nine times in ten, but another choice of orbitals often changes a share by 10 to 60% of itself, and typically moves a centre by 0.1 eV, or by 0.3 for an early metal's d and 0.7 for a metal's p."}, "notes": ["Our DFT code projects the states on free atoms' orbitals, made orthogonal by Löwdin's method, and our own script averages over energy, so counts and shares are approximate.", "A shell's centre is the mean energy of the middle 80% of its filled states, over all its element's atoms, and its marks are the means around their 10% and 90% points. Its count includes its share of the bonds, so a formally empty shell has one too.", "Energies are from the Fermi level, and states are counted down to −17 eV. A shell may have gaps between its marks, so its centre is a mean and needn't be a level. Weight in a distant band can pull a mark far out, and the centre too.", "Densities of states are of both spins, and are converged to about 5%, except beside narrow peaks and in dips. Those at the Fermi level are averaged over about 0.1 eV, so beside a steep edge they take in its tail.", "The rest of the states lies in shells that aren't named, such as most elements' outer s, or in no orbital, as between the atoms. Most metals' empty p shells aren't projected on, so their neighbours' counts and shares take in part of that weight.", "These states are calculated without spin–orbit coupling, which would split Ta 5d.", "The remaining notes are on the crystal's structure and ground state.", "r²SCAN can give a metal moments that are too large, or that the real one lacks, and can choose the wrong order.", "r²SCAN's large moments on V made several metals' volumes over 5% too large in our tests."], "structure": {"cell": {"a": 4.782, "b": 5.471, "c": 6.723, "beta": 90.78}, "sites": [["Ta", "1a", 0, 0, 0], ["V", "1b", 0, 0.5, 0], ["V", "2m", 0.3376, 0, 0.3331], ["V", "2n", 0.3249, 0.5, 0.3308], ["Ga", "2j", 0.5, 0.2562, 0], ["Ga", "4o", 0.1711, 0.2522, 0.6629]], "relaxed_in": "r²SCAN", "starting_structure": "a calculated one from the Alexandria database"}, "values": {"filled_shells": {"Ta 5d": {"electrons_per_atom": 4.2, "centre_eV": -2.81, "lower_mark_eV": -6.4, "upper_mark_eV": -0.9}, "V 3d": {"electrons_per_atom": 3.9, "centre_eV": -2.05, "lower_mark_eV": -4.5, "upper_mark_eV": -0.6}, "Ga 4s": {"electrons_per_atom": 1.0, "centre_eV": -7.68, "lower_mark_eV": -10.5, "upper_mark_eV": -3.9}, "Ga 4p": {"electrons_per_atom": 2.4, "centre_eV": -4.08, "lower_mark_eV": -8.6, "upper_mark_eV": -1.5}}, "states_at_the_fermi_level_per_eV_per_atom": 0.49, "mean_states_per_eV_per_atom_in_ranges_from_the_fermi_level": {"−1.5 to 0 eV": 0.47, "−0.3 to 0 eV": 0.43, "0 to 0.3 eV": 0.6, "0 to 1.5 eV": 0.95}, "shares_at_the_fermi_level_percent": {"V 3d": 70, "Ga 4p": 14, "Ta 5d": 8, "Ga 4s": 3, "the rest": 6}, "states_at_the_fermi_level_per_eV_per_atom_of_its_element": {"Ta 5d": 0.44, "V 3d": 0.82, "Ga 4s": 0.028, "Ga 4p": 0.13}}, "ground_state": {"method": "r²SCAN", "program": "our DFT code", "energy_above_hull_meV_per_atom": 53, "magnetic_order": "antiferromagnetic"}, "notes_on_the_results": {"notes": ["Within 1.5 eV of the Fermi level the density of states, per eV and atom and averaged over about 0.1 eV, is highest (1.27) at +1.00 eV. Within 1.5 eV of the Fermi level it is lowest (0.34) at −0.95 eV."]}, "run_times": {"this_property": ["Our DFT code, r²SCAN single point with density of states (24 atoms, 168 k-points, 840-point k-mesh for the density of states, spin-polarised): 7.7 min on 16 vCPUs (Intel Xeon)."]}}